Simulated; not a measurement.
{"formula": "Cu2SiTe2Se", "space_group": "Cmc2_1", "property": "infrared spectrum", "method": {"name": "r²SCAN, from the harmonic vibrations at Γ and the Born charges", "program": "dft", "known_error": "In our tests of r²SCAN on 200 measured infrared and Raman lines of 41 crystals, half of the frequencies were within 1.6% and nine in ten within 7%, soft ones worst, but no intensity was compared with a measurement."}, "notes": ["By symmetry, the optical modes are 8A2, seen in Raman spectra alone; and 9A1 + 7B1 + 9B2, seen in both Raman and infrared spectra.", "Only a few kinds of bond are examined in naming a mode's motion, so it may also stretch others.", "The lines are at their harmonic, transverse frequencies. Stability away from Γ wasn't calculated. Intensities are areas, averaged over directions and for a mole of the formula as it's written. A relative one has the largest as 100, and is null where symmetry forbids the line. Brackets give the direction of the field that is absorbed. Only the main shares of the kinetic energy are given.", "The values leave out spin–orbit coupling.", "The remaining notes are on the crystal's structure and ground state.", "r²SCAN puts Cu's and Ag's filled d levels too high, so such a compound's gap is typically 0.6 to 1.1 eV too narrow, and can close."], "structure": {"cell": {"a": 12.328, "b": 7.022, "c": 6.695}, "sites": [["Cu", "8b", 0.1559, 0.1746, 0], ["Si", "4a", 0, 0.3454, 0.4967], ["Te", "8b", 0.1651, 0.1727, 0.3803], ["Se", "4a", 0, 0.34, 0.8654]], "relaxed_in": "r²SCAN", "starting_structure": "a calculated one from the Alexandria database"}, "values": {"infrared_active_lines": 25, "strongest_line_cm-1": 268, "its_intensity_km_per_mol": 444, "total_intensity_km_per_mol": 1159, "highest_polar_longitudinal_frequency_cm-1": 371, "lines": [{"frequency_cm-1": 44, "symmetry": "A2", "relative_intensity": null, "raman_active": true, "kinetic_energy": "Te 46%, Cu 37%"}, {"frequency_cm-1": 49, "symmetry": "A1 (∥ c)", "relative_intensity": 0, "raman_active": true, "kinetic_energy": "Te 54%, Cu 35%"}, {"frequency_cm-1": 65, "symmetry": "A2", "relative_intensity": null, "raman_active": true, "kinetic_energy": "Cu 47%, Te 47%"}, {"frequency_cm-1": 67, "symmetry": "B1 (∥ a)", "relative_intensity": 0, "raman_active": true, "kinetic_energy": "Te 54%, Cu 46%"}, {"frequency_cm-1": 79, "symmetry": "B2 (∥ b)", "relative_intensity": 0, "raman_active": true, "kinetic_energy": "Cu 48%, Te 31%, Se 18%"}, {"frequency_cm-1": 83, "symmetry": "A2", "relative_intensity": null, "raman_active": true, "kinetic_energy": "Te 62%, Cu 30%"}, {"frequency_cm-1": 85, "symmetry": "A1 (∥ c)", "relative_intensity": 0, "raman_active": true, "kinetic_energy": "Cu 50%, Te 25%, Se 19%"}, {"frequency_cm-1": 90, "symmetry": "B1 (∥ a)", "relative_intensity": 0, "raman_active": true, "kinetic_energy": "Te 44%, Cu 44%"}, {"frequency_cm-1": 93, "symmetry": "B2 (∥ b)", "relative_intensity": 0, "raman_active": true, "kinetic_energy": "Te 46%, Cu 33%"}, {"frequency_cm-1": 112, "symmetry": "A1 (∥ c)", "relative_intensity": 0, "raman_active": true, "kinetic_energy": "Se 55%, Si 18%, Cu 16%"}, {"frequency_cm-1": 126, "symmetry": "A2", "relative_intensity": null, "raman_active": true, "kinetic_energy": "Te 50%, Cu 28%, Se 21%"}, {"frequency_cm-1": 126, "symmetry": "B1 (∥ a)", "relative_intensity": 0, "raman_active": true, "kinetic_energy": "Te 45%, Cu 33%, Se 22%"}, {"frequency_cm-1": 144, "symmetry": "A1 (∥ c)", "relative_intensity": 0, "raman_active": true, "kinetic_energy": "Cu 54%, Te 42%"}, {"frequency_cm-1": 145, "symmetry": "B2 (∥ b)", "relative_intensity": 1, "raman_active": true, "kinetic_energy": "Cu 82%"}, {"frequency_cm-1": 145, "symmetry": "B1 (∥ a)", "relative_intensity": 2, "raman_active": true, "kinetic_energy": "Cu 59%, Te 35%"}, {"frequency_cm-1": 147, "symmetry": "A2", "relative_intensity": null, "raman_active": true, "kinetic_energy": "Cu 60%, Te 32%"}, {"frequency_cm-1": 152, "symmetry": "B2 (∥ b)", "relative_intensity": 0, "raman_active": true, "kinetic_energy": "Te 47%, Se 45%"}, {"frequency_cm-1": 161, "symmetry": "B2 (∥ b)", "relative_intensity": 2, "raman_active": true, "kinetic_energy": "Se 67%, Cu 17%, Te 16%"}, {"frequency_cm-1": 164, "symmetry": "A1 (∥ c)", "relative_intensity": 1, "raman_active": true, "kinetic_energy": "Se 38%, Cu 32%, Te 29%"}, {"frequency_cm-1": 169, "symmetry": "B2 (∥ b)", "relative_intensity": 6, "raman_active": true, "kinetic_energy": "Te 48%, Cu 43%"}, {"frequency_cm-1": 169, "symmetry": "A2", "relative_intensity": null, "raman_active": true, "kinetic_energy": "Cu 53%, Te 37%"}, {"frequency_cm-1": 173, "symmetry": "A1 (∥ c)", "relative_intensity": 3, "raman_active": true, "kinetic_energy": "Te 48%, Cu 42%"}, {"frequency_cm-1": 175, "symmetry": "B1 (∥ a)", "relative_intensity": 1, "raman_active": true, "kinetic_energy": "Cu 50%, Te 45%"}, {"frequency_cm-1": 178, "symmetry": "B2 (∥ b)", "relative_intensity": 0, "raman_active": true, "kinetic_energy": "Cu 48%, Te 43%"}, {"frequency_cm-1": 179, "symmetry": "A1 (∥ c)", "relative_intensity": 3, "raman_active": true, "kinetic_energy": "Cu 45%, Te 30%, Se 23%"}, {"frequency_cm-1": 184, "symmetry": "B1 (∥ a)", "relative_intensity": 3, "raman_active": true, "kinetic_energy": "Se 45%, Cu 42%", "motion": "stretches Cu–Se"}, {"frequency_cm-1": 186, "symmetry": "A2", "relative_intensity": null, "raman_active": true, "kinetic_energy": "Cu 45%, Se 40%, Te 15%", "motion": "stretches Cu–Se"}, {"frequency_cm-1": 268, "symmetry": "A1 (∥ c)", "relative_intensity": 100, "raman_active": true, "kinetic_energy": "Si 75%, Se 24%", "motion": "stretches Si–Se"}, {"frequency_cm-1": 302, "symmetry": "B2 (∥ b)", "relative_intensity": 17, "raman_active": true, "kinetic_energy": "Si 90%", "motion": "stretches Si–Se"}, {"frequency_cm-1": 341, "symmetry": "A1 (∥ c)", "relative_intensity": 4, "raman_active": true, "kinetic_energy": "Si 87%", "motion": "stretches Si–Se"}, {"frequency_cm-1": 351, "symmetry": "B2 (∥ b)", "relative_intensity": 54, "raman_active": true, "kinetic_energy": "Si 85%", "motion": "stretches Si–Se"}, {"frequency_cm-1": 360, "symmetry": "B1 (∥ a)", "relative_intensity": 62, "raman_active": true, "kinetic_energy": "Si 88%"}, {"frequency_cm-1": 364, "symmetry": "A2", "relative_intensity": null, "raman_active": true, "kinetic_energy": "Si 89%"}]}, "ground_state": {"method": "r²SCAN", "program": "dft", "energy_above_hull_meV_per_atom": 65, "magnetic_order": "none"}, "notes_on_the_results": {"notes": ["The Born charges, as means over directions and each element's atoms, are 0.70 for Cu, 2.77 for Si, −1.13 for Te and −1.91 for Se. A line's dipole needn't follow from the mean Born charges, since their principal values run from −1.67 to −0.79 for Te and from −3.99 to −0.76 for Se."]}, "run_times": {"this_property": ["r²SCAN DFPT Γ-point phonons, permittivity and Born charges with their ground state (12 atoms, 128 k-points, further k-points of its own for the field's response): 2.9 min on 16 vCPUs (AMD EPYC)."]}}